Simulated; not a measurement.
{"formula": "Ca", "space_group": "Fm-3m", "property": "the elastic constants, and the bulk, shear and Young's moduli", "method": {"name": "small strains, starting from the crystal as relaxed in r²SCAN", "program": "VASP 6.6.1", "run_in": "r²SCAN", "as_run": ["VASP strained the relaxed crystal, in r²SCAN."], "in_general": "The cell is strained slightly along each independent direction, its atoms are relaxed, and the elastic constants are read from the stresses, in the ground state's own method and magnetic order. The moduli are Hill's means for a dense polycrystal at 0 K. They say how a perfect crystal gives at first, and nothing of when it yields or breaks. Our DFT code, VASP or ABINIT gives the forces and stresses, and our own scripts fit the constants to them. Outside our DFT code they also relax the atoms, and they correct VASP's stress for its cutoff."}, "notes": ["VASP strained the relaxed crystal, in r²SCAN."], "caution": "Some of these results are doubtful; see the notes after them.", "values": {"bulk_modulus_in_GPa": 18, "shear_modulus_in_GPa": 9, "Young's_modulus_in_GPa": 23}, "structure": {"cell": {"a": 5.564}, "sites": [["Ca", "4a", 0, 0, 0]], "relaxed_in": "r²SCAN", "starting_structure": "a measured one from the Crystallography Open Database"}, "notes_on_the_results": {"notes": ["Elastic constants in GPa (atoms relaxed under strains of about 2%): C₁₁ = 22.6, C₁₂ = 15.4, C₄₄ = 16.5.", "A polycrystal, by Hill's mean: bulk modulus 17.8 GPa, shear modulus 9.1 GPa, Young's modulus 23.3 GPa, Poisson's ratio 0.28. The crystal is so anisotropic that the mean is only a rough guide, since Reuss's and Voigt's bounds put the shear modulus between 6.8 and 11.4 GPa."]}, "run_times": {"this_calculation": ["The learned potential PET-OMat, finite-difference Hessian to precondition DFT's relaxation, 2 runs (1 atom): 1 s each on 4 vCPUs (AMD EPYC).", "VASP, r²SCAN relaxation in a fixed cell for the elastic constants, 2 runs (1 atom, 21×21×21 k-mesh, 1 step): 1.8 to 1.9 min each on 16 vCPUs (AMD EPYC).", "Together these used 59 vCPU-minutes."]}}